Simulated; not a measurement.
{"series": "Selective deposition: each precursor on Si(100)-(2×1), with one Cl on each dimer atom", "what_changes": "the precursor", "about": "These values are gathered from the members' own records, and the series may have further members that aren't given here. A pair of members is compared in the methods that have both. The methods disagree on it if two put it in opposite orders, each by more than any stated margin, and it's otherwise too close to tell if one is within that margin. Signs are counted likewise. A percentage is null where the mean size is within the margin. Agreement between methods doesn't show that they're right.", "quantities": [{"quantity": "the whole molecule's adsorption energy, in eV", "methods_and_checks": ["Plane-wave PAW DFT on slabs in the DFT code. Learned potentials proposed the structures, r²SCAN+rVV10 converged them, and any other method is a single point on those. Energies have no zero-point terms. The fastest of the searched reactions is taken for each member, by transition-state theory at 250 °C and 10 Pa, so its sort can change along the series. No rate can exceed the gas's collisions with a site. A star marks what is bound to the surface, and an amorphous face is one small patch, whose sites may not be typical. A product can fall back until its by-product leaves, or until a further step uses it up, which is assumed to take a second. An H atom that splits off an arriving molecule on a metal is assumed not to return. This method's transition states missed our check against measurements: r²SCAN+rVV10 put 18 of 19, mostly of small molecules on silicon and metals, lower against the gas than experiments do, and was off by 0.38 eV on average (76% of their mean size, or 3.7 decades in a rate at 250 °C), and rev-vdW-DF2 by 0.30 eV (59%). A second check judged r²SCAN+rVV10's mean errors by pass marks that we fixed beforehand. Its measurements are mostly of small molecules, and its desorptions mostly of weakly bound ones, near 200 K. The 55 free-energy barriers to desorption from metals were 22% off, mostly too high, which passes, but is no better than guessing one value for all (rev-vdW-DF2 was 30% off, mostly too low, and misses). Without Au and Ag r²SCAN+rVV10's error is 32%, which would miss. The 31 on bare oxides and graphite were 18% off, which passes (rev-vdW-DF2 was 29% off, and misses). The 20 prefactors of desorption were 1.5 decades off, mostly too high, which only just passes, but is no better than guessing one value for all. The 16 free-energy barriers to a first reaction on metals were 26% off, mostly too low, which misses (rev-vdW-DF2 was 26% off, mostly too low, and misses). The 14 free-energy barriers to a layer's decomposition on metals were 51% off, mostly too high, which misses, and is no better than guessing one value for all (rev-vdW-DF2 was 50% off, and misses). The worst was four times too high, in a perfect layer that left its fragments no free site, and 3 more layers gave no value. The 10 chances that a precursor reacts at a collision were 4.2 decades off, too high in 8, which misses, and is no better than guessing one value for all (rev-vdW-DF2 was 4.0 decades off, too high in 8, and misses). About half of those references are our estimates from the dose that saturates a face, whereas the calculation is for its best site. The 12 chances that H₂ or CH₄ reacts at a collision with a metal were 1.6 decades off, too high in 12, which passes (rev-vdW-DF2 was 1.0 decades off, too high in 10, and passes). The 43 full layers' densities were 27% off, which misses. On metals the outcome was right for 42 of 43 molecules that react on heating, and 18 of 27 that leave whole, which misses. Another 5 of its slowest cases hadn't ended. No rate was checked for a precursor of Mo, Ru or Hf, on a native oxide, or for any precursor on a layer. These are calculated steps on ideal slabs, and no forecast of whether or where a film grows, even where the methods agree. A rule that we built on such steps called 22 of 50 published cases of selective deposition rightly (44%), where always saying “no selectivity” gets 25."], "members": [{"member": "AsH₃ [arsine]", "r²SCAN+rVV10": -0.15, "rev-vdW-DF2": -0.14, "optB88-vdW": -0.2, "HSE06-D3(BJ)": -0.2, "ωB97M-V": -0.17}, {"member": "BCl₃ [boron trichloride]", "r²SCAN+rVV10": -0.25, "rev-vdW-DF2": -0.23, "optB88-vdW": -0.34, "HSE06-D3(BJ)": -0.3, "ωB97M-V": -0.29}, {"member": "B₂H₆ [diborane]", "r²SCAN+rVV10": -0.19, "rev-vdW-DF2": -0.17, "optB88-vdW": -0.25, "HSE06-D3(BJ)": -0.2, "ωB97M-V": -0.21}, {"member": "GeCl₄ [germanium tetrachloride]", "r²SCAN+rVV10": -0.3, "rev-vdW-DF2": -0.27, "optB88-vdW": -0.4, "HSE06-D3(BJ)": -0.37, "ωB97M-V": -0.34}, {"member": "GeH₄ [germane]", "r²SCAN+rVV10": -0.14, "rev-vdW-DF2": -0.13, "optB88-vdW": -0.19, "HSE06-D3(BJ)": -0.18, "ωB97M-V": -0.16}, {"member": "Ge₂H₆ [digermane]", "r²SCAN+rVV10": -0.24, "rev-vdW-DF2": -0.23, "optB88-vdW": -0.34, "HSE06-D3(BJ)": -0.32, "ωB97M-V": -0.29}, {"member": "Hf(MeCp)₂Me(OMe) [methoxo(methyl)bis(methylcyclopentadienyl)hafnium]", "r²SCAN+rVV10": -0.63, "rev-vdW-DF2": -0.57, "optB88-vdW": -0.84, "HSE06-D3(BJ)": -0.69}, {"member": "Hf(NEtMe)₄ [tetrakis(ethylmethylamido)hafnium]", "note": "The bound molecule comes within 2.8 Å of its periodic image, so its energy includes that contact. In r²SCAN+rVV10 the bound molecule closes the slab's gap, so part of an electron has probably moved between them, and the binding may depend more than usual on the cell and the functional.", "r²SCAN+rVV10": -0.76, "rev-vdW-DF2": -0.7, "optB88-vdW": -1.04, "HSE06-D3(BJ)": -0.81}, {"member": "HfCl₄ [hafnium tetrachloride]", "r²SCAN+rVV10": -0.33, "rev-vdW-DF2": -0.29, "optB88-vdW": -0.44, "HSE06-D3(BJ)": -0.44, "ωB97M-V": -0.38}, {"member": "HfCp(NMe₂)₃ [(cyclopentadienyl)tris(dimethylamido)hafnium]", "note": "In r²SCAN+rVV10 the bound molecule closes the slab's gap, so part of an electron has probably moved between them, and the binding may depend more than usual on the cell and the functional.", "r²SCAN+rVV10": -0.62, "rev-vdW-DF2": -0.55, "optB88-vdW": -0.82, "HSE06-D3(BJ)": -0.67}, {"member": "Mo(CO)₆ [hexacarbonylmolybdenum]", "r²SCAN+rVV10": -0.33, "rev-vdW-DF2": -0.27, "optB88-vdW": -0.42, "HSE06-D3(BJ)": -0.38, "ωB97M-V": -0.36}, {"member": "MoCl₅ [molybdenum pentachloride]", "r²SCAN+rVV10": -0.4, "rev-vdW-DF2": -0.35, "optB88-vdW": -0.51, "HSE06-D3(BJ)": -0.52}, {"member": "MoOCl₄ [tetrachlorooxomolybdenum]", "note": "No result was reached for scission of its Mo–Cl bond, which might be fast.", "r²SCAN+rVV10": -0.46, "rev-vdW-DF2": -0.4, "optB88-vdW": -0.58, "HSE06-D3(BJ)": -0.56}, {"member": "MoO₂Cl₂ [dichlorodioxomolybdenum]", "r²SCAN+rVV10": -0.31, "rev-vdW-DF2": -0.26, "optB88-vdW": -0.39, "HSE06-D3(BJ)": -0.41, "ωB97M-V": -0.34}, {"member": "PCl₃ [phosphorus trichloride]", "r²SCAN+rVV10": -0.29, "rev-vdW-DF2": -0.27, "optB88-vdW": -0.39, "HSE06-D3(BJ)": -0.36, "ωB97M-V": -0.34}, {"member": "PH₂(tBu) [(tert-butyl)phosphine]", "r²SCAN+rVV10": -0.29, "rev-vdW-DF2": -0.27, "optB88-vdW": -0.39, "HSE06-D3(BJ)": -0.32, "ωB97M-V": -0.33}, {"member": "PH₃ [phosphine]", "r²SCAN+rVV10": -0.15, "rev-vdW-DF2": -0.14, "optB88-vdW": -0.19, "HSE06-D3(BJ)": -0.18, "ωB97M-V": -0.16}, {"member": "Ru(PhEt)(Et-chd) [(1-ethyl-1,4-cyclohexadiene)(ethylbenzene)ruthenium]", "note": "The bound molecule comes within 2.4 Å of its periodic image, so its energy includes that contact. In r²SCAN+rVV10 the bound molecule closes the slab's gap, so part of an electron has probably moved between them, and the binding may depend more than usual on the cell and the functional. ", "r²SCAN+rVV10": -0.74, "rev-vdW-DF2": -0.68, "optB88-vdW": -0.97, "HSE06-D3(BJ)": -0.74}, {"member": "Ru(dmbd)(CO)₃ [tricarbonyl(2,3-dimethylbutadiene)ruthenium]", "r²SCAN+rVV10": -0.53, "rev-vdW-DF2": -0.47, "optB88-vdW": -0.69, "HSE06-D3(BJ)": -0.56}, {"member": "Ru(tmm)(CO)₃ [tricarbonyl(trimethylenemethane)ruthenium]", "r²SCAN+rVV10": -0.38, "rev-vdW-DF2": -0.32, "optB88-vdW": -0.48, "HSE06-D3(BJ)": -0.4, "ωB97M-V": -0.4}, {"member": "RuCp₂ [bis(cyclopentadienyl)ruthenium]", "r²SCAN+rVV10": -0.58, "rev-vdW-DF2": -0.5, "optB88-vdW": -0.68, "HSE06-D3(BJ)": -0.57}, {"member": "RuO₄ [ruthenium tetroxide]", "note": "No bound state of the whole molecule was found. The search for poses also met a reacted state (RuO₄ → RuO* + O* + O* + O*) at about -7.4 eV in r²SCAN+rVV10, below the bound molecule and every product on the surface that is given. No path to it is given, so the molecule may be held more firmly than these values and rates suggest."}, {"member": "SiCl₄ [silicon tetrachloride]", "r²SCAN+rVV10": -0.28, "rev-vdW-DF2": -0.26, "optB88-vdW": -0.38, "HSE06-D3(BJ)": -0.36, "ωB97M-V": -0.32}, {"member": "SiHCl₃ [trichlorosilane]", "r²SCAN+rVV10": -0.27, "rev-vdW-DF2": -0.25, "optB88-vdW": -0.38, "HSE06-D3(BJ)": -0.33, "ωB97M-V": -0.3}, {"member": "SiH₃Cl [chlorosilane]", "r²SCAN+rVV10": -0.2, "rev-vdW-DF2": -0.19, "optB88-vdW": -0.27, "HSE06-D3(BJ)": -0.25, "ωB97M-V": -0.23}, {"member": "SiH₃Me [methylsilane]", "r²SCAN+rVV10": -0.2, "rev-vdW-DF2": -0.18, "optB88-vdW": -0.26, "HSE06-D3(BJ)": -0.23, "ωB97M-V": -0.22}, {"member": "SiH₄ [silane]", "r²SCAN+rVV10": -0.13, "rev-vdW-DF2": -0.13, "optB88-vdW": -0.2, "HSE06-D3(BJ)": -0.16, "ωB97M-V": -0.15}, {"member": "Si₂H₆ [disilane]", "note": "The search for poses also met a reacted state (Si₂H₆ → SiH₃* + SiH₃(Cl)*, with what it took from the face in brackets) at about -0.5 eV in r²SCAN+rVV10, below the bound molecule and every product on the surface that is given. No path to it is given, so the molecule may be held more firmly than these values and rates suggest.", "r²SCAN+rVV10": -0.23, "rev-vdW-DF2": -0.22, "optB88-vdW": -0.33, "HSE06-D3(BJ)": -0.3, "ωB97M-V": -0.28}, {"member": "Si₃H₈ [trisilane]", "r²SCAN+rVV10": -0.31, "rev-vdW-DF2": -0.32, "optB88-vdW": -0.46, "HSE06-D3(BJ)": -0.41, "ωB97M-V": -0.37}, {"member": "SnCl₄ [tin tetrachloride]", "r²SCAN+rVV10": -0.33, "rev-vdW-DF2": -0.29, "optB88-vdW": -0.44, "HSE06-D3(BJ)": -0.41, "ωB97M-V": -0.37}]}, {"quantity": "the energy of the fastest reaction's top, from the reactants, in eV", "methods_and_checks": ["Plane-wave PAW DFT on slabs in the DFT code. Learned potentials proposed the structures, r²SCAN+rVV10 converged them, and any other method is a single point on those. Energies have no zero-point terms. The fastest of the searched reactions is taken for each member, by transition-state theory at 250 °C and 10 Pa, so its sort can change along the series. No rate can exceed the gas's collisions with a site. A star marks what is bound to the surface, and an amorphous face is one small patch, whose sites may not be typical. A product can fall back until its by-product leaves, or until a further step uses it up, which is assumed to take a second. An H atom that splits off an arriving molecule on a metal is assumed not to return. This method's transition states missed our check against measurements: r²SCAN+rVV10 put 18 of 19, mostly of small molecules on silicon and metals, lower against the gas than experiments do, and was off by 0.38 eV on average (76% of their mean size, or 3.7 decades in a rate at 250 °C), and rev-vdW-DF2 by 0.30 eV (59%). A second check judged r²SCAN+rVV10's mean errors by pass marks that we fixed beforehand. Its measurements are mostly of small molecules, and its desorptions mostly of weakly bound ones, near 200 K. The 55 free-energy barriers to desorption from metals were 22% off, mostly too high, which passes, but is no better than guessing one value for all (rev-vdW-DF2 was 30% off, mostly too low, and misses). Without Au and Ag r²SCAN+rVV10's error is 32%, which would miss. The 31 on bare oxides and graphite were 18% off, which passes (rev-vdW-DF2 was 29% off, and misses). The 20 prefactors of desorption were 1.5 decades off, mostly too high, which only just passes, but is no better than guessing one value for all. The 16 free-energy barriers to a first reaction on metals were 26% off, mostly too low, which misses (rev-vdW-DF2 was 26% off, mostly too low, and misses). The 14 free-energy barriers to a layer's decomposition on metals were 51% off, mostly too high, which misses, and is no better than guessing one value for all (rev-vdW-DF2 was 50% off, and misses). The worst was four times too high, in a perfect layer that left its fragments no free site, and 3 more layers gave no value. The 10 chances that a precursor reacts at a collision were 4.2 decades off, too high in 8, which misses, and is no better than guessing one value for all (rev-vdW-DF2 was 4.0 decades off, too high in 8, and misses). About half of those references are our estimates from the dose that saturates a face, whereas the calculation is for its best site. The 12 chances that H₂ or CH₄ reacts at a collision with a metal were 1.6 decades off, too high in 12, which passes (rev-vdW-DF2 was 1.0 decades off, too high in 10, and passes). The 43 full layers' densities were 27% off, which misses. On metals the outcome was right for 42 of 43 molecules that react on heating, and 18 of 27 that leave whole, which misses. Another 5 of its slowest cases hadn't ended. No rate was checked for a precursor of Mo, Ru or Hf, on a native oxide, or for any precursor on a layer. These are calculated steps on ideal slabs, and no forecast of whether or where a film grows, even where the methods agree. A rule that we built on such steps called 22 of 50 published cases of selective deposition rightly (44%), where always saying “no selectivity” gets 25."], "members": [{"member": "AsH₃ [arsine]", "note": "Cl* + AsH₃ → AsH₂* + HCl.", "r²SCAN+rVV10": 0.98, "rev-vdW-DF2": 0.97, "optB88-vdW": 0.99, "HSE06-D3(BJ)": 0.81, "ωB97M-V": 1.06}, {"member": "BCl₃ [boron trichloride]", "note": "BCl₃ → BCl₂* + Cl*, opening one of the face's Si–Si bonds.", "r²SCAN+rVV10": 2.69, "rev-vdW-DF2": 2.46, "optB88-vdW": 2.43, "HSE06-D3(BJ)": 2.72}, {"member": "B₂H₆ [diborane]", "note": "Cl* + B₂H₆ → H* + B₂H₅Cl.", "r²SCAN+rVV10": 1.68, "rev-vdW-DF2": 1.6, "optB88-vdW": 1.61, "HSE06-D3(BJ)": 1.66, "ωB97M-V": 1.85}, {"member": "GeCl₄ [germanium tetrachloride]", "note": "GeCl₄ → GeCl₃* + Cl*, opening one of the face's Si–Si bonds. A stretch of its way has no located saddle, and a higher one may lie there. One of its bonds parts where no saddle was located, so its saddle is that of another stage.", "r²SCAN+rVV10": 1.89, "rev-vdW-DF2": 1.64, "optB88-vdW": 1.45, "HSE06-D3(BJ)": 1.87}, {"member": "GeH₄ [germane]", "note": "Cl* + GeH₄ → H* + GeH₃Cl.", "r²SCAN+rVV10": 1.52, "rev-vdW-DF2": 1.4, "optB88-vdW": 1.35, "HSE06-D3(BJ)": 1.42, "ωB97M-V": 1.54}, {"member": "Ge₂H₆ [digermane]", "note": "Cl* + Ge₂H₆ → H* + GeH₂(GeH₃)Cl.", "r²SCAN+rVV10": 1.33, "rev-vdW-DF2": 1.19, "optB88-vdW": 1.08, "HSE06-D3(BJ)": 1.18, "ωB97M-V": 1.23}, {"member": "Hf(MeCp)₂Me(OMe) [methoxo(methyl)bis(methylcyclopentadienyl)hafnium]", "note": "Cl* + Hf(MeCp)₂Me(OMe) → Me* + Hf(MeCp)₂Cl(OMe). Another proposed path, which might be lower, came to nothing in DFT. One of its bonds parts where no saddle was located, so its saddle is that of another stage.", "r²SCAN+rVV10": 0.06, "rev-vdW-DF2": 0.07, "optB88-vdW": -0.2, "HSE06-D3(BJ)": 0.0}, {"member": "Hf(NEtMe)₄ [tetrakis(ethylmethylamido)hafnium]", "note": "Cl* + Hf(NEtMe)₄ → NEtMe* + HfCl(NEtMe)₃. Its top is that of an earlier step, on the one way that DFT traced back from its path's start, and another way might be lower. The bound molecule comes within 2.8 Å of its periodic image, so its energy includes that contact. In r²SCAN+rVV10 the bound molecule closes the slab's gap, so part of an electron has probably moved between them, and the binding may depend more than usual on the cell and the functional.", "r²SCAN+rVV10": 0.59, "rev-vdW-DF2": 0.64, "optB88-vdW": 0.26, "HSE06-D3(BJ)": 0.62}, {"member": "HfCl₄ [hafnium tetrachloride]", "note": "HfCl₄ → HfCl₄, which only trades Cl with the face, and is left with no bond to it. Its product is a neutral HfCl₄ with no bond to the face, which could desorb. That wasn't calculated, so its rate isn't that of anything's staying, and leaves out any escape before that product falls back.", "r²SCAN+rVV10": 0.51, "rev-vdW-DF2": 0.52, "optB88-vdW": 0.37, "HSE06-D3(BJ)": 0.37, "ωB97M-V": 0.43}, {"member": "HfCp(NMe₂)₃ [(cyclopentadienyl)tris(dimethylamido)hafnium]", "note": "Cl* + HfCp(NMe₂)₃ → NMe₂* + Hf(C₅H₅)Cl(NMe₂)₂. Its top is that of an earlier step, on the one way that DFT traced back from its path's start, and another way might be lower. In r²SCAN+rVV10 the bound molecule closes the slab's gap, so part of an electron has probably moved between them, and the binding may depend more than usual on the cell and the functional.", "r²SCAN+rVV10": 0.67, "rev-vdW-DF2": 0.68, "optB88-vdW": 0.39, "HSE06-D3(BJ)": 0.67}, {"member": "Mo(CO)₆ [hexacarbonylmolybdenum]", "note": "Mo(CO)₆ → Mo(CO)₅* + CO.", "r²SCAN+rVV10": 1.21, "rev-vdW-DF2": 1.28, "optB88-vdW": 1.04, "HSE06-D3(BJ)": 1.12}, {"member": "MoCl₅ [molybdenum pentachloride]", "note": "MoCl₅ → MoCl₅, which only trades Cl with the face, and is left with no bond to it. Its product is a neutral MoCl₅ with no bond to the face, which could desorb. That wasn't calculated, so its rate isn't that of anything's staying, and leaves out any escape before that product falls back.", "r²SCAN+rVV10": 0.41, "rev-vdW-DF2": 0.38, "optB88-vdW": 0.21, "HSE06-D3(BJ)": 0.29}, {"member": "MoOCl₄ [tetrachlorooxomolybdenum]", "note": "MoOCl₄ → MoOCl₄, which only trades Cl with the face, and is left with no bond to it. One of its bonds parts where no saddle was located, so its saddle is that of another stage. Its product is a neutral MoOCl₄ with no bond to the face, which could desorb. That wasn't calculated, so its rate isn't that of anything's staying, and leaves out any escape before that product falls back. No result was reached for scission of its Mo–Cl bond, which might be fast.", "r²SCAN+rVV10": 0.56, "rev-vdW-DF2": 0.54, "optB88-vdW": 0.38, "HSE06-D3(BJ)": 0.53}, {"member": "MoO₂Cl₂ [dichlorodioxomolybdenum]", "note": "MoO₂Cl₂ → MoO₂Cl₂(Cl)*, with what it took from the face in brackets.", "r²SCAN+rVV10": 0.14, "rev-vdW-DF2": 0.21, "optB88-vdW": 0.07, "HSE06-D3(BJ)": 0.12}, {"member": "PCl₃ [phosphorus trichloride]", "note": "PCl₃ → PCl₂* + Cl*, opening one of the face's Si–Si bonds.", "r²SCAN+rVV10": 1.96, "rev-vdW-DF2": 1.97, "optB88-vdW": 1.79, "HSE06-D3(BJ)": 1.91}, {"member": "PH₂(tBu) [(tert-butyl)phosphine]", "note": "Cl* + PH₂(tBu) → PH(tBu)* + HCl. One of its bonds parts where no saddle was located, so its saddle is that of another stage. Its saddle is very loose, or another motion's.", "r²SCAN+rVV10": 0.79, "rev-vdW-DF2": 0.81, "optB88-vdW": 0.73, "HSE06-D3(BJ)": 0.67, "ωB97M-V": 0.9}, {"member": "PH₃ [phosphine]", "note": "Cl* + PH₃ → PH₂* + HCl.", "r²SCAN+rVV10": 0.8, "rev-vdW-DF2": 0.78, "optB88-vdW": 0.81, "HSE06-D3(BJ)": 0.69, "ωB97M-V": 0.97}, {"member": "Ru(PhEt)(Et-chd) [(1-ethyl-1,4-cyclohexadiene)(ethylbenzene)ruthenium]", "note": "Ru(PhEt)(Et-chd) → Ru(PhEt)* + Et-chd. The total spin changes on its way, and that crossing wasn't calculated. The bound molecule comes within 2.4 Å of its periodic image, so its energy includes that contact. In r²SCAN+rVV10 the bound molecule closes the slab's gap, so part of an electron has probably moved between them, and the binding may depend more than usual on the cell and the functional. ", "r²SCAN+rVV10": 1.12, "rev-vdW-DF2": 1.37, "optB88-vdW": 0.98, "HSE06-D3(BJ)": 0.92}, {"member": "Ru(dmbd)(CO)₃ [tricarbonyl(2,3-dimethylbutadiene)ruthenium]", "note": "Ru(dmbd)(CO)₃ → Ru(dmbd)(CO)₂* + CO. Its saddle is very loose, or another motion's.", "r²SCAN+rVV10": 1.31, "rev-vdW-DF2": 1.35, "optB88-vdW": 1.03, "HSE06-D3(BJ)": 1.24}, {"member": "Ru(tmm)(CO)₃ [tricarbonyl(trimethylenemethane)ruthenium]", "note": "Ru(tmm)(CO)₃ → Ru(tmm)(CO)₂* + CO.", "r²SCAN+rVV10": 1.51, "rev-vdW-DF2": 1.53, "optB88-vdW": 1.26, "HSE06-D3(BJ)": 1.57}, {"member": "RuCp₂ [bis(cyclopentadienyl)ruthenium]", "note": "RuCp₂ → Ru(C₅H₅)* + C₅H₅*, opening one of the face's Si–Si bonds. One of its bonds parts where no saddle was located, so its saddle is that of another stage. Another path is quicker, but mostly turns back (RuCp₂ → Ru(C₅H₅)* + C₅H₅*, opening one of the face's Si–Si bonds).", "r²SCAN+rVV10": 3.97, "rev-vdW-DF2": 3.76, "optB88-vdW": 3.55, "HSE06-D3(BJ)": 4.09}, {"member": "SiCl₄ [silicon tetrachloride]", "note": "SiCl₄ → SiCl₃* + Cl*, opening one of the face's Si–Si bonds.", "r²SCAN+rVV10": 3.59, "rev-vdW-DF2": 3.29, "optB88-vdW": 3.18, "HSE06-D3(BJ)": 3.43}, {"member": "SiHCl₃ [trichlorosilane]", "note": "Cl* + SiHCl₃ → H* + SiCl₄.", "r²SCAN+rVV10": 1.68, "rev-vdW-DF2": 1.61, "optB88-vdW": 1.53, "HSE06-D3(BJ)": 1.57, "ωB97M-V": 1.77}, {"member": "SiH₃Cl [chlorosilane]", "note": "Cl* + SiH₃Cl → H* + SiH₂Cl₂.", "r²SCAN+rVV10": 1.32, "rev-vdW-DF2": 1.22, "optB88-vdW": 1.18, "HSE06-D3(BJ)": 1.2, "ωB97M-V": 1.31}, {"member": "SiH₃Me [methylsilane]", "note": "Cl* + SiH₃Me → H* + SiH₂MeCl.", "r²SCAN+rVV10": 1.29, "rev-vdW-DF2": 1.23, "optB88-vdW": 1.18, "HSE06-D3(BJ)": 1.21, "ωB97M-V": 1.33}, {"member": "SiH₄ [silane]", "note": "Cl* + SiH₄ → H* + SiH₃Cl.", "r²SCAN+rVV10": 1.44, "rev-vdW-DF2": 1.37, "optB88-vdW": 1.35, "HSE06-D3(BJ)": 1.36, "ωB97M-V": 1.5}, {"member": "Si₂H₆ [disilane]", "note": "Cl* + Si₂H₆ → H* + SiH₂(SiH₃)Cl. The search for poses also met a reacted state (Si₂H₆ → SiH₃* + SiH₃(Cl)*, with what it took from the face in brackets) at about -0.5 eV in r²SCAN+rVV10, below the bound molecule and every product on the surface that is given. No path to it is given, so the molecule may be held more firmly than these values and rates suggest.", "r²SCAN+rVV10": 1.35, "rev-vdW-DF2": 1.23, "optB88-vdW": 1.15, "HSE06-D3(BJ)": 1.23, "ωB97M-V": 1.25}, {"member": "Si₃H₈ [trisilane]", "note": "Cl* + Si₃H₈ → H* + SiH(SiH₃)₂Cl.", "r²SCAN+rVV10": 1.33, "rev-vdW-DF2": 1.21, "optB88-vdW": 1.11, "HSE06-D3(BJ)": 1.19, "ωB97M-V": 1.35}, {"member": "SnCl₄ [tin tetrachloride]", "note": "SnCl₄ → SnCl₃* + Cl*, opening one of the face's Si–Si bonds. Its top is the highest structure on the lowest way through all that DFT's search calculated, and may be no true saddle.", "r²SCAN+rVV10": 1.71, "rev-vdW-DF2": 1.48, "optB88-vdW": 1.3, "HSE06-D3(BJ)": 1.73}]}, {"quantity": "the fastest reaction's barrier from the bound molecule, in eV", "methods_and_checks": ["Plane-wave PAW DFT on slabs in the DFT code. Learned potentials proposed the structures, r²SCAN+rVV10 converged them, and any other method is a single point on those. Energies have no zero-point terms. The fastest of the searched reactions is taken for each member, by transition-state theory at 250 °C and 10 Pa, so its sort can change along the series. No rate can exceed the gas's collisions with a site. A star marks what is bound to the surface, and an amorphous face is one small patch, whose sites may not be typical. A product can fall back until its by-product leaves, or until a further step uses it up, which is assumed to take a second. An H atom that splits off an arriving molecule on a metal is assumed not to return. This method's transition states missed our check against measurements: r²SCAN+rVV10 put 18 of 19, mostly of small molecules on silicon and metals, lower against the gas than experiments do, and was off by 0.38 eV on average (76% of their mean size, or 3.7 decades in a rate at 250 °C), and rev-vdW-DF2 by 0.30 eV (59%). A second check judged r²SCAN+rVV10's mean errors by pass marks that we fixed beforehand. Its measurements are mostly of small molecules, and its desorptions mostly of weakly bound ones, near 200 K. The 55 free-energy barriers to desorption from metals were 22% off, mostly too high, which passes, but is no better than guessing one value for all (rev-vdW-DF2 was 30% off, mostly too low, and misses). Without Au and Ag r²SCAN+rVV10's error is 32%, which would miss. The 31 on bare oxides and graphite were 18% off, which passes (rev-vdW-DF2 was 29% off, and misses). The 20 prefactors of desorption were 1.5 decades off, mostly too high, which only just passes, but is no better than guessing one value for all. The 16 free-energy barriers to a first reaction on metals were 26% off, mostly too low, which misses (rev-vdW-DF2 was 26% off, mostly too low, and misses). The 14 free-energy barriers to a layer's decomposition on metals were 51% off, mostly too high, which misses, and is no better than guessing one value for all (rev-vdW-DF2 was 50% off, and misses). The worst was four times too high, in a perfect layer that left its fragments no free site, and 3 more layers gave no value. The 10 chances that a precursor reacts at a collision were 4.2 decades off, too high in 8, which misses, and is no better than guessing one value for all (rev-vdW-DF2 was 4.0 decades off, too high in 8, and misses). About half of those references are our estimates from the dose that saturates a face, whereas the calculation is for its best site. The 12 chances that H₂ or CH₄ reacts at a collision with a metal were 1.6 decades off, too high in 12, which passes (rev-vdW-DF2 was 1.0 decades off, too high in 10, and passes). The 43 full layers' densities were 27% off, which misses. On metals the outcome was right for 42 of 43 molecules that react on heating, and 18 of 27 that leave whole, which misses. Another 5 of its slowest cases hadn't ended. No rate was checked for a precursor of Mo, Ru or Hf, on a native oxide, or for any precursor on a layer. These are calculated steps on ideal slabs, and no forecast of whether or where a film grows, even where the methods agree. A rule that we built on such steps called 22 of 50 published cases of selective deposition rightly (44%), where always saying “no selectivity” gets 25."], "members": [{"member": "AsH₃ [arsine]", "note": "Cl* + AsH₃ → AsH₂* + HCl.", "r²SCAN+rVV10": 1.13, "rev-vdW-DF2": 1.11, "optB88-vdW": 1.19, "HSE06-D3(BJ)": 1.01, "ωB97M-V": 1.23}, {"member": "BCl₃ [boron trichloride]", "note": "BCl₃ → BCl₂* + Cl*, opening one of the face's Si–Si bonds.", "rev-vdW-DF2": 2.69, "optB88-vdW": 2.77, "HSE06-D3(BJ)": 3.01}, {"member": "B₂H₆ [diborane]", "note": "Cl* + B₂H₆ → H* + B₂H₅Cl.", "r²SCAN+rVV10": 1.87, "rev-vdW-DF2": 1.77, "optB88-vdW": 1.86, "HSE06-D3(BJ)": 1.86, "ωB97M-V": 2.06}, {"member": "GeCl₄ [germanium tetrachloride]", "note": "GeCl₄ → GeCl₃* + Cl*, opening one of the face's Si–Si bonds. A stretch of its way has no located saddle, and a higher one may lie there. One of its bonds parts where no saddle was located, so its saddle is that of another stage.", "r²SCAN+rVV10": 2.18, "rev-vdW-DF2": 1.91, "optB88-vdW": 1.85, "HSE06-D3(BJ)": 2.24}, {"member": "GeH₄ [germane]", "note": "Cl* + GeH₄ → H* + GeH₃Cl.", "r²SCAN+rVV10": 1.66, "rev-vdW-DF2": 1.53, "optB88-vdW": 1.54, "HSE06-D3(BJ)": 1.6, "ωB97M-V": 1.7}, {"member": "Ge₂H₆ [digermane]", "note": "Cl* + Ge₂H₆ → H* + GeH₂(GeH₃)Cl.", "r²SCAN+rVV10": 1.57, "rev-vdW-DF2": 1.42, "optB88-vdW": 1.42, "HSE06-D3(BJ)": 1.51, "ωB97M-V": 1.52}, {"member": "Hf(MeCp)₂Me(OMe) [methoxo(methyl)bis(methylcyclopentadienyl)hafnium]", "note": "Cl* + Hf(MeCp)₂Me(OMe) → Me* + Hf(MeCp)₂Cl(OMe). Another proposed path, which might be lower, came to nothing in DFT. One of its bonds parts where no saddle was located, so its saddle is that of another stage.", "r²SCAN+rVV10": 0.69, "rev-vdW-DF2": 0.63, "optB88-vdW": 0.64, "HSE06-D3(BJ)": 0.69}, {"member": "Hf(NEtMe)₄ [tetrakis(ethylmethylamido)hafnium]", "note": "Cl* + Hf(NEtMe)₄ → NEtMe* + HfCl(NEtMe)₃. Its top is that of an earlier step, on the one way that DFT traced back from its path's start, and another way might be lower. The bound molecule comes within 2.8 Å of its periodic image, so its energy includes that contact. In r²SCAN+rVV10 the bound molecule closes the slab's gap, so part of an electron has probably moved between them, and the binding may depend more than usual on the cell and the functional.", "r²SCAN+rVV10": 1.35, "rev-vdW-DF2": 1.34, "optB88-vdW": 1.3, "HSE06-D3(BJ)": 1.43}, {"member": "HfCl₄ [hafnium tetrachloride]", "note": "HfCl₄ → HfCl₄, which only trades Cl with the face, and is left with no bond to it. Its product is a neutral HfCl₄ with no bond to the face, which could desorb. That wasn't calculated, so its rate isn't that of anything's staying, and leaves out any escape before that product falls back.", "r²SCAN+rVV10": 0.84, "rev-vdW-DF2": 0.81, "optB88-vdW": 0.81, "HSE06-D3(BJ)": 0.81, "ωB97M-V": 0.82}, {"member": "HfCp(NMe₂)₃ [(cyclopentadienyl)tris(dimethylamido)hafnium]", "note": "Cl* + HfCp(NMe₂)₃ → NMe₂* + Hf(C₅H₅)Cl(NMe₂)₂. Its top is that of an earlier step, on the one way that DFT traced back from its path's start, and another way might be lower. In r²SCAN+rVV10 the bound molecule closes the slab's gap, so part of an electron has probably moved between them, and the binding may depend more than usual on the cell and the functional.", "r²SCAN+rVV10": 1.29, "rev-vdW-DF2": 1.24, "optB88-vdW": 1.21, "HSE06-D3(BJ)": 1.33}, {"member": "Mo(CO)₆ [hexacarbonylmolybdenum]", "note": "Mo(CO)₆ → Mo(CO)₅* + CO.", "r²SCAN+rVV10": 1.55, "rev-vdW-DF2": 1.55, "optB88-vdW": 1.47, "HSE06-D3(BJ)": 1.5}, {"member": "MoCl₅ [molybdenum pentachloride]", "note": "MoCl₅ → MoCl₅, which only trades Cl with the face, and is left with no bond to it. Its product is a neutral MoCl₅ with no bond to the face, which could desorb. That wasn't calculated, so its rate isn't that of anything's staying, and leaves out any escape before that product falls back.", "r²SCAN+rVV10": 0.8, "rev-vdW-DF2": 0.73, "optB88-vdW": 0.72, "HSE06-D3(BJ)": 0.81}, {"member": "MoOCl₄ [tetrachlorooxomolybdenum]", "note": "MoOCl₄ → MoOCl₄, which only trades Cl with the face, and is left with no bond to it. One of its bonds parts where no saddle was located, so its saddle is that of another stage. Its product is a neutral MoOCl₄ with no bond to the face, which could desorb. That wasn't calculated, so its rate isn't that of anything's staying, and leaves out any escape before that product falls back. No result was reached for scission of its Mo–Cl bond, which might be fast.", "r²SCAN+rVV10": 1.02, "rev-vdW-DF2": 0.94, "optB88-vdW": 0.97, "HSE06-D3(BJ)": 1.09}, {"member": "MoO₂Cl₂ [dichlorodioxomolybdenum]", "note": "MoO₂Cl₂ → MoO₂Cl₂(Cl)*, with what it took from the face in brackets.", "r²SCAN+rVV10": 0.44, "rev-vdW-DF2": 0.48, "optB88-vdW": 0.46, "HSE06-D3(BJ)": 0.53}, {"member": "PCl₃ [phosphorus trichloride]", "note": "PCl₃ → PCl₂* + Cl*, opening one of the face's Si–Si bonds.", "r²SCAN+rVV10": 2.25, "rev-vdW-DF2": 2.24, "optB88-vdW": 2.19, "HSE06-D3(BJ)": 2.27}, {"member": "PH₂(tBu) [(tert-butyl)phosphine]", "note": "Cl* + PH₂(tBu) → PH(tBu)* + HCl. One of its bonds parts where no saddle was located, so its saddle is that of another stage. Its saddle is very loose, or another motion's.", "r²SCAN+rVV10": 1.08, "rev-vdW-DF2": 1.08, "optB88-vdW": 1.12, "HSE06-D3(BJ)": 0.99, "ωB97M-V": 1.23}, {"member": "PH₃ [phosphine]", "note": "Cl* + PH₃ → PH₂* + HCl.", "r²SCAN+rVV10": 0.94, "rev-vdW-DF2": 0.92, "optB88-vdW": 1.0, "HSE06-D3(BJ)": 0.87, "ωB97M-V": 1.13}, {"member": "Ru(PhEt)(Et-chd) [(1-ethyl-1,4-cyclohexadiene)(ethylbenzene)ruthenium]", "note": "Ru(PhEt)(Et-chd) → Ru(PhEt)* + Et-chd. The total spin changes on its way, and that crossing wasn't calculated. The bound molecule comes within 2.4 Å of its periodic image, so its energy includes that contact. In r²SCAN+rVV10 the bound molecule closes the slab's gap, so part of an electron has probably moved between them, and the binding may depend more than usual on the cell and the functional. ", "r²SCAN+rVV10": 1.86, "rev-vdW-DF2": 2.05, "optB88-vdW": 1.95, "HSE06-D3(BJ)": 1.66}, {"member": "Ru(dmbd)(CO)₃ [tricarbonyl(2,3-dimethylbutadiene)ruthenium]", "note": "Ru(dmbd)(CO)₃ → Ru(dmbd)(CO)₂* + CO. Its saddle is very loose, or another motion's.", "r²SCAN+rVV10": 1.84, "rev-vdW-DF2": 1.82, "optB88-vdW": 1.72, "HSE06-D3(BJ)": 1.8}, {"member": "Ru(tmm)(CO)₃ [tricarbonyl(trimethylenemethane)ruthenium]", "note": "Ru(tmm)(CO)₃ → Ru(tmm)(CO)₂* + CO.", "r²SCAN+rVV10": 1.88, "rev-vdW-DF2": 1.85, "optB88-vdW": 1.74, "HSE06-D3(BJ)": 1.96}, {"member": "RuCp₂ [bis(cyclopentadienyl)ruthenium]", "note": "RuCp₂ → Ru(C₅H₅)* + C₅H₅*, opening one of the face's Si–Si bonds. One of its bonds parts where no saddle was located, so its saddle is that of another stage. Another path is quicker, but mostly turns back (RuCp₂ → Ru(C₅H₅)* + C₅H₅*, opening one of the face's Si–Si bonds).", "r²SCAN+rVV10": 4.54, "rev-vdW-DF2": 4.26, "optB88-vdW": 4.23, "HSE06-D3(BJ)": 4.67}, {"member": "SiCl₄ [silicon tetrachloride]", "note": "SiCl₄ → SiCl₃* + Cl*, opening one of the face's Si–Si bonds.", "r²SCAN+rVV10": 3.87, "rev-vdW-DF2": 3.55, "optB88-vdW": 3.57, "HSE06-D3(BJ)": 3.78}, {"member": "SiHCl₃ [trichlorosilane]", "note": "Cl* + SiHCl₃ → H* + SiCl₄.", "r²SCAN+rVV10": 1.94, "rev-vdW-DF2": 1.86, "optB88-vdW": 1.9, "HSE06-D3(BJ)": 1.9, "ωB97M-V": 2.07}, {"member": "SiH₃Cl [chlorosilane]", "note": "Cl* + SiH₃Cl → H* + SiH₂Cl₂.", "r²SCAN+rVV10": 1.52, "rev-vdW-DF2": 1.41, "optB88-vdW": 1.45, "HSE06-D3(BJ)": 1.45, "ωB97M-V": 1.54}, {"member": "SiH₃Me [methylsilane]", "note": "Cl* + SiH₃Me → H* + SiH₂MeCl.", "r²SCAN+rVV10": 1.48, "rev-vdW-DF2": 1.41, "optB88-vdW": 1.44, "HSE06-D3(BJ)": 1.44, "ωB97M-V": 1.55}, {"member": "SiH₄ [silane]", "note": "Cl* + SiH₄ → H* + SiH₃Cl.", "r²SCAN+rVV10": 1.57, "rev-vdW-DF2": 1.5, "optB88-vdW": 1.54, "HSE06-D3(BJ)": 1.53, "ωB97M-V": 1.65}, {"member": "Si₂H₆ [disilane]", "note": "Cl* + Si₂H₆ → H* + SiH₂(SiH₃)Cl. The search for poses also met a reacted state (Si₂H₆ → SiH₃* + SiH₃(Cl)*, with what it took from the face in brackets) at about -0.5 eV in r²SCAN+rVV10, below the bound molecule and every product on the surface that is given. No path to it is given, so the molecule may be held more firmly than these values and rates suggest.", "r²SCAN+rVV10": 1.58, "rev-vdW-DF2": 1.45, "optB88-vdW": 1.48, "HSE06-D3(BJ)": 1.53, "ωB97M-V": 1.53}, {"member": "Si₃H₈ [trisilane]", "note": "Cl* + Si₃H₈ → H* + SiH(SiH₃)₂Cl.", "r²SCAN+rVV10": 1.64, "rev-vdW-DF2": 1.53, "optB88-vdW": 1.57, "HSE06-D3(BJ)": 1.6, "ωB97M-V": 1.72}, {"member": "SnCl₄ [tin tetrachloride]", "note": "SnCl₄ → SnCl₃* + Cl*, opening one of the face's Si–Si bonds. Its top is the highest structure on the lowest way through all that DFT's search calculated, and may be no true saddle.", "r²SCAN+rVV10": 2.04, "rev-vdW-DF2": 1.77, "optB88-vdW": 1.74, "HSE06-D3(BJ)": 2.14}]}, {"quantity": "the fastest reaction's effective free-energy barrier G at 250 °C and 10 Pa, in eV, such that its rate for a site is (kT/h) exp(−G/kT)", "methods_and_checks": ["Plane-wave PAW DFT on slabs in the DFT code. Learned potentials proposed the structures, r²SCAN+rVV10 converged them, and any other method is a single point on those. Energies have no zero-point terms. The fastest of the searched reactions is taken for each member, by transition-state theory at 250 °C and 10 Pa, so its sort can change along the series. No rate can exceed the gas's collisions with a site. A star marks what is bound to the surface, and an amorphous face is one small patch, whose sites may not be typical. A product can fall back until its by-product leaves, or until a further step uses it up, which is assumed to take a second. An H atom that splits off an arriving molecule on a metal is assumed not to return. This method's transition states missed our check against measurements: r²SCAN+rVV10 put 18 of 19, mostly of small molecules on silicon and metals, lower against the gas than experiments do, and was off by 0.38 eV on average (76% of their mean size, or 3.7 decades in a rate at 250 °C), and rev-vdW-DF2 by 0.30 eV (59%). A second check judged r²SCAN+rVV10's mean errors by pass marks that we fixed beforehand. Its measurements are mostly of small molecules, and its desorptions mostly of weakly bound ones, near 200 K. The 55 free-energy barriers to desorption from metals were 22% off, mostly too high, which passes, but is no better than guessing one value for all (rev-vdW-DF2 was 30% off, mostly too low, and misses). Without Au and Ag r²SCAN+rVV10's error is 32%, which would miss. The 31 on bare oxides and graphite were 18% off, which passes (rev-vdW-DF2 was 29% off, and misses). The 20 prefactors of desorption were 1.5 decades off, mostly too high, which only just passes, but is no better than guessing one value for all. The 16 free-energy barriers to a first reaction on metals were 26% off, mostly too low, which misses (rev-vdW-DF2 was 26% off, mostly too low, and misses). The 14 free-energy barriers to a layer's decomposition on metals were 51% off, mostly too high, which misses, and is no better than guessing one value for all (rev-vdW-DF2 was 50% off, and misses). The worst was four times too high, in a perfect layer that left its fragments no free site, and 3 more layers gave no value. The 10 chances that a precursor reacts at a collision were 4.2 decades off, too high in 8, which misses, and is no better than guessing one value for all (rev-vdW-DF2 was 4.0 decades off, too high in 8, and misses). About half of those references are our estimates from the dose that saturates a face, whereas the calculation is for its best site. The 12 chances that H₂ or CH₄ reacts at a collision with a metal were 1.6 decades off, too high in 12, which passes (rev-vdW-DF2 was 1.0 decades off, too high in 10, and passes). The 43 full layers' densities were 27% off, which misses. On metals the outcome was right for 42 of 43 molecules that react on heating, and 18 of 27 that leave whole, which misses. Another 5 of its slowest cases hadn't ended. No rate was checked for a precursor of Mo, Ru or Hf, on a native oxide, or for any precursor on a layer. These are calculated steps on ideal slabs, and no forecast of whether or where a film grows, even where the methods agree. A rule that we built on such steps called 22 of 50 published cases of selective deposition rightly (44%), where always saying “no selectivity” gets 25."], "members": [{"member": "AsH₃ [arsine]", "note": "Cl* + AsH₃ → AsH₂* + HCl. In r²SCAN+rVV10 that rate is 10^-8.8 s⁻¹.", "r²SCAN+rVV10": 2.27, "rev-vdW-DF2": 2.26, "optB88-vdW": 2.28, "HSE06-D3(BJ)": 2.09, "ωB97M-V": 2.35}, {"member": "BCl₃ [boron trichloride]", "note": "BCl₃ → BCl₂* + Cl*, opening one of the face's Si–Si bonds. No value is given, since a reaction is crossed far faster than any lasts, so that the rate would rest on what happens next."}, {"member": "B₂H₆ [diborane]", "note": "Cl* + B₂H₆ → H* + B₂H₅Cl. In r²SCAN+rVV10 that rate is 10^-15.0 s⁻¹.", "r²SCAN+rVV10": 2.91, "rev-vdW-DF2": 2.82, "optB88-vdW": 2.84, "HSE06-D3(BJ)": 2.89, "ωB97M-V": 3.08}, {"member": "GeCl₄ [germanium tetrachloride]", "note": "GeCl₄ → GeCl₃* + Cl*, opening one of the face's Si–Si bonds. A stretch of its way has no located saddle, and a higher one may lie there. One of its bonds parts where no saddle was located, so its saddle is that of another stage. No value is given, since a reaction is crossed far faster than any lasts, so that the rate would rest on what happens next."}, {"member": "GeH₄ [germane]", "note": "Cl* + GeH₄ → H* + GeH₃Cl. In r²SCAN+rVV10 that rate is 10^-13.4 s⁻¹.", "r²SCAN+rVV10": 2.74, "rev-vdW-DF2": 2.62, "optB88-vdW": 2.57, "HSE06-D3(BJ)": 2.64, "ωB97M-V": 2.76}, {"member": "Ge₂H₆ [digermane]", "note": "Cl* + Ge₂H₆ → H* + GeH₂(GeH₃)Cl. In r²SCAN+rVV10 that rate is 10^-13.3 s⁻¹.", "r²SCAN+rVV10": 2.73, "rev-vdW-DF2": 2.59, "optB88-vdW": 2.48, "HSE06-D3(BJ)": 2.59, "ωB97M-V": 2.63}, {"member": "Hf(MeCp)₂Me(OMe) [methoxo(methyl)bis(methylcyclopentadienyl)hafnium]", "note": "Cl* + Hf(MeCp)₂Me(OMe) → Me* + Hf(MeCp)₂Cl(OMe). Another proposed path, which might be lower, came to nothing in DFT. One of its bonds parts where no saddle was located, so its saddle is that of another stage. In r²SCAN+rVV10 that rate is 10^-4.4 s⁻¹.", "r²SCAN+rVV10": 1.81, "rev-vdW-DF2": 1.82, "optB88-vdW": 1.55, "HSE06-D3(BJ)": 1.75}, {"member": "Hf(NEtMe)₄ [tetrakis(ethylmethylamido)hafnium]", "note": "Cl* + Hf(NEtMe)₄ → NEtMe* + HfCl(NEtMe)₃. Its top is that of an earlier step, on the one way that DFT traced back from its path's start, and another way might be lower. In r²SCAN+rVV10 that rate is 10^-11.7 s⁻¹. The bound molecule comes within 2.8 Å of its periodic image, so its energy includes that contact. In r²SCAN+rVV10 the bound molecule closes the slab's gap, so part of an electron has probably moved between them, and the binding may depend more than usual on the cell and the functional.", "r²SCAN+rVV10": 2.57, "rev-vdW-DF2": 2.62, "optB88-vdW": 2.24, "HSE06-D3(BJ)": 2.6}, {"member": "HfCl₄ [hafnium tetrachloride]", "note": "HfCl₄ → HfCl₄, which only trades Cl with the face, and is left with no bond to it. Its product is a neutral HfCl₄ with no bond to the face, which could desorb. That wasn't calculated, so its rate isn't that of anything's staying, and leaves out any escape before that product falls back. No value is given, since a reaction is crossed far faster than any lasts, so that the rate would rest on what happens next."}, {"member": "HfCp(NMe₂)₃ [(cyclopentadienyl)tris(dimethylamido)hafnium]", "note": "Cl* + HfCp(NMe₂)₃ → NMe₂* + Hf(C₅H₅)Cl(NMe₂)₂. Its top is that of an earlier step, on the one way that DFT traced back from its path's start, and another way might be lower. In r²SCAN+rVV10 that rate is 10^-11.6 s⁻¹. In r²SCAN+rVV10 the bound molecule closes the slab's gap, so part of an electron has probably moved between them, and the binding may depend more than usual on the cell and the functional.", "r²SCAN+rVV10": 2.56, "rev-vdW-DF2": 2.57, "optB88-vdW": 2.28, "HSE06-D3(BJ)": 2.56}, {"member": "Mo(CO)₆ [hexacarbonylmolybdenum]", "note": "Mo(CO)₆ → Mo(CO)₅* + CO. In r²SCAN+rVV10 that rate is 10^-11.3 s⁻¹.", "r²SCAN+rVV10": 2.53, "rev-vdW-DF2": 2.6, "optB88-vdW": 2.36, "HSE06-D3(BJ)": 2.44}, {"member": "MoCl₅ [molybdenum pentachloride]", "note": "MoCl₅ → MoCl₅, which only trades Cl with the face, and is left with no bond to it. Its product is a neutral MoCl₅ with no bond to the face, which could desorb. That wasn't calculated, so its rate isn't that of anything's staying, and leaves out any escape before that product falls back. No value is given, since a reaction is crossed far faster than any lasts, so that the rate would rest on what happens next."}, {"member": "MoOCl₄ [tetrachlorooxomolybdenum]", "note": "MoOCl₄ → MoOCl₄, which only trades Cl with the face, and is left with no bond to it. One of its bonds parts where no saddle was located, so its saddle is that of another stage. Its product is a neutral MoOCl₄ with no bond to the face, which could desorb. That wasn't calculated, so its rate isn't that of anything's staying, and leaves out any escape before that product falls back. No value is given, since a reaction is crossed far faster than any lasts, so that the rate would rest on what happens next. No result was reached for scission of its Mo–Cl bond, which might be fast."}, {"member": "MoO₂Cl₂ [dichlorodioxomolybdenum]", "note": "MoO₂Cl₂ → MoO₂Cl₂(Cl)*, with what it took from the face in brackets. No value is given, since a reaction is crossed far faster than any lasts, so that the rate would rest on what happens next."}, {"member": "PCl₃ [phosphorus trichloride]", "note": "PCl₃ → PCl₂* + Cl*, opening one of the face's Si–Si bonds. No value is given, since a reaction is crossed far faster than any lasts, so that the rate would rest on what happens next."}, {"member": "PH₂(tBu) [(tert-butyl)phosphine]", "note": "Cl* + PH₂(tBu) → PH(tBu)* + HCl. One of its bonds parts where no saddle was located, so its saddle is that of another stage. Its saddle is very loose, or another motion's. In r²SCAN+rVV10 that rate is 10^-9.5 s⁻¹.", "r²SCAN+rVV10": 2.34, "rev-vdW-DF2": 2.36, "optB88-vdW": 2.28, "HSE06-D3(BJ)": 2.22, "ωB97M-V": 2.45}, {"member": "PH₃ [phosphine]", "note": "Cl* + PH₃ → PH₂* + HCl. In r²SCAN+rVV10 that rate is 10^-6.7 s⁻¹.", "r²SCAN+rVV10": 2.05, "rev-vdW-DF2": 2.03, "optB88-vdW": 2.06, "HSE06-D3(BJ)": 1.94, "ωB97M-V": 2.22}, {"member": "Ru(PhEt)(Et-chd) [(1-ethyl-1,4-cyclohexadiene)(ethylbenzene)ruthenium]", "note": "Ru(PhEt)(Et-chd) → Ru(PhEt)* + Et-chd. The total spin changes on its way, and that crossing wasn't calculated. In r²SCAN+rVV10 that rate is 10^-12.3 s⁻¹. The bound molecule comes within 2.4 Å of its periodic image, so its energy includes that contact. In r²SCAN+rVV10 the bound molecule closes the slab's gap, so part of an electron has probably moved between them, and the binding may depend more than usual on the cell and the functional. ", "r²SCAN+rVV10": 2.63, "rev-vdW-DF2": 2.87, "optB88-vdW": 2.49, "HSE06-D3(BJ)": 2.43}, {"member": "Ru(dmbd)(CO)₃ [tricarbonyl(2,3-dimethylbutadiene)ruthenium]", "note": "Ru(dmbd)(CO)₃ → Ru(dmbd)(CO)₂* + CO. Its saddle is very loose, or another motion's. In r²SCAN+rVV10 that rate is 10^-13.1 s⁻¹.", "r²SCAN+rVV10": 2.71, "rev-vdW-DF2": 2.75, "optB88-vdW": 2.43, "HSE06-D3(BJ)": 2.64}, {"member": "Ru(tmm)(CO)₃ [tricarbonyl(trimethylenemethane)ruthenium]", "note": "Ru(tmm)(CO)₃ → Ru(tmm)(CO)₂* + CO. In r²SCAN+rVV10 that rate is 10^-14.1 s⁻¹.", "r²SCAN+rVV10": 2.82, "rev-vdW-DF2": 2.84, "optB88-vdW": 2.57, "HSE06-D3(BJ)": 2.87}, {"member": "RuCp₂ [bis(cyclopentadienyl)ruthenium]", "note": "RuCp₂ → Ru(C₅H₅)* + C₅H₅*, opening one of the face's Si–Si bonds. One of its bonds parts where no saddle was located, so its saddle is that of another stage. Another path is quicker, but mostly turns back (RuCp₂ → Ru(C₅H₅)* + C₅H₅*, opening one of the face's Si–Si bonds). In r²SCAN+rVV10 that rate is 10^-39.8 s⁻¹.", "r²SCAN+rVV10": 5.49, "rev-vdW-DF2": 5.28, "optB88-vdW": 5.07, "HSE06-D3(BJ)": 5.62}, {"member": "SiCl₄ [silicon tetrachloride]", "note": "SiCl₄ → SiCl₃* + Cl*, opening one of the face's Si–Si bonds. In r²SCAN+rVV10 that rate is 10^-34.8 s⁻¹.", "r²SCAN+rVV10": 4.96, "rev-vdW-DF2": 4.67, "optB88-vdW": 4.56, "HSE06-D3(BJ)": 4.8}, {"member": "SiHCl₃ [trichlorosilane]", "note": "Cl* + SiHCl₃ → H* + SiCl₄. In r²SCAN+rVV10 that rate is 10^-17.0 s⁻¹.", "r²SCAN+rVV10": 3.12, "rev-vdW-DF2": 3.05, "optB88-vdW": 2.97, "HSE06-D3(BJ)": 3.01, "ωB97M-V": 3.2}, {"member": "SiH₃Cl [chlorosilane]", "note": "Cl* + SiH₃Cl → H* + SiH₂Cl₂. In r²SCAN+rVV10 that rate is 10^-12.7 s⁻¹.", "r²SCAN+rVV10": 2.67, "rev-vdW-DF2": 2.57, "optB88-vdW": 2.53, "HSE06-D3(BJ)": 2.55, "ωB97M-V": 2.66}, {"member": "SiH₃Me [methylsilane]", "note": "Cl* + SiH₃Me → H* + SiH₂MeCl. In r²SCAN+rVV10 that rate is 10^-12.3 s⁻¹.", "r²SCAN+rVV10": 2.63, "rev-vdW-DF2": 2.57, "optB88-vdW": 2.52, "HSE06-D3(BJ)": 2.56, "ωB97M-V": 2.67}, {"member": "SiH₄ [silane]", "note": "Cl* + SiH₄ → H* + SiH₃Cl. In r²SCAN+rVV10 that rate is 10^-12.7 s⁻¹.", "r²SCAN+rVV10": 2.67, "rev-vdW-DF2": 2.6, "optB88-vdW": 2.58, "HSE06-D3(BJ)": 2.59, "ωB97M-V": 2.73}, {"member": "Si₂H₆ [disilane]", "note": "Cl* + Si₂H₆ → H* + SiH₂(SiH₃)Cl. In r²SCAN+rVV10 that rate is 10^-13.1 s⁻¹. The search for poses also met a reacted state (Si₂H₆ → SiH₃* + SiH₃(Cl)*, with what it took from the face in brackets) at about -0.5 eV in r²SCAN+rVV10, below the bound molecule and every product on the surface that is given. No path to it is given, so the molecule may be held more firmly than these values and rates suggest.", "r²SCAN+rVV10": 2.71, "rev-vdW-DF2": 2.59, "optB88-vdW": 2.51, "HSE06-D3(BJ)": 2.59, "ωB97M-V": 2.61}, {"member": "Si₃H₈ [trisilane]", "note": "Cl* + Si₃H₈ → H* + SiH(SiH₃)₂Cl. In r²SCAN+rVV10 that rate is 10^-14.0 s⁻¹.", "r²SCAN+rVV10": 2.81, "rev-vdW-DF2": 2.69, "optB88-vdW": 2.59, "HSE06-D3(BJ)": 2.67, "ωB97M-V": 2.83}, {"member": "SnCl₄ [tin tetrachloride]", "note": "SnCl₄ → SnCl₃* + Cl*, opening one of the face's Si–Si bonds. Its top is the highest structure on the lowest way through all that DFT's search calculated, and may be no true saddle. No value is given, since a reaction is crossed far faster than any lasts, so that the rate would rest on what happens next."}]}]}